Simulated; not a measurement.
{"formula": "Rb3Y2US6", "space_group": "C2/m", "property": "magnetic ordering temperature, exchange couplings and magnons", "method": {"name": "r²SCAN+rVV10 fit to collinear orders' energies, with a classical Monte Carlo", "program": "The DFT code and UppASD 6.0.2", "known_error": "Our tests had too few crystals with such spins to give its error."}, "notes": ["These values belong to the calculated collinear order, which may well not be the real one, and another order would have others.", "The couplings are from the energies of collinear orders, with the relaxed crystal held. 10 runs were made, in cells of up to 24 atoms. The k-meshes have 30 to 32 points.", "The Curie–Weiss temperature is much rougher than an ordering temperature, and can have the wrong sign where couplings compete.", "With the same couplings, quantum spins S would have mean-field and Curie–Weiss temperatures (S + 1)/S times as large as these classical ones.", "The remaining notes are on the crystal's structure and ground state.", "A partly filled 5f shell has several states in r²SCAN, and a calculation can end in one that is up to 0.1 eV per atom above the lowest, with another gap and another ranking of the magnetic orders.", "The ground state's moments on uranium are the spins alone, without the orbital moments that spin–orbit coupling brings. The real moments on uranium, and their order, may be quite different, or they may vanish.", "r²SCAN puts the filled 5f levels of uranium too high and the empty ones too low, so the real gap may be much wider than r²SCAN's.", "With spin–orbit coupling a gap in r²SCAN+rVV10 is usually too narrow, so it needn't be nearer the real one than the gap without.", "r²SCAN+rVV10 can choose the wrong magnetic order, or give one to a crystal that really has none."], "caution": "Some of these results are doubtful; see the notes after them.", "values": {"curie_temperature_K": null}, "structure": {"cell": {"a": 7.088, "b": 12.277, "c": 7.973, "beta": 107.24}, "sites": [["Rb", "2a", 0, 0, 0], ["Rb", "4g", 0, 0.3341, 0], ["Y", "4h", 0, 0.1667, 0.5], ["U", "2d", 0, 0.5, 0.5], ["S", "4i", 0.2251, 0, 0.6953], ["S", "8j", 0.2352, 0.33, 0.6955]], "relaxed_in": "r²SCAN+rVV10", "starting_structure": "a calculated one from the Alexandria database"}, "ground_state": {"method": "r²SCAN+rVV10", "program": "dft", "energy_above_hull_meV_per_atom": 4, "magnetic_order": "ferromagnetic", "kind_of_order_is_decided_in_this_method": false}, "notes_on_the_results": {"notes": ["Those differ slightly, which adds to the error of any difference between the runs, and can by itself fail a check.", "Because of the f moments of U, none of the figures below is given as a value.", "They are fitted to E = −Σ J e·e over pairs of unit vectors, so a positive J favours parallel spins. There are 4 couplings, out to 9.0 Å, which take in those of longer bonds. Of the couplings, 2 are too small to tell from none, and taken as none. The fit misses the energies by 0.15 meV per spin, where those energies span 2.9 meV per spin. So large a misfit could hide weak couplings that matter, so the results are rough. The spins are U 3.0 μB, by the orders' net moments. Spin–orbit coupling is left out, and the functional describes the f moments of U badly, so what follows may be far from the truth.", "The chief couplings in meV, each with the first atom's number of such neighbours: U–U +1.19 (2 at 7.09 Å), +0.16 (4 at 7.09 Å).", "All of one atom's couplings add up to: U +3.04 meV.", "In the model this order is stable against every small turn, so no spiral, canting or other order lies lower.", "In a classical Monte Carlo (UppASD) it orders at 4.4 K, against 12 K in mean field. In one direction its order has next to no stiffness, since its layers or chains are hardly coupled or since couplings cancel, and a lone layer or chain of such spins never quite orders. So the Monte Carlo's figure is only an estimate: the temperature at which the order spreads across the finite sample that was simulated, or across one of its layers. Whether and where the real crystal orders would depend on its anisotropy and on quantum fluctuations, which are left out. The Curie–Weiss temperature is +12 K for these classical spins.", "Magnons, by UppASD's linear spin-wave theory without anisotropy: their band is 3.6 meV wide, and some spins twist almost freely, at least in one direction, so no stiffness is given for the long waves.", "The remaining notes are on the crystal's structure and ground state.", "The magnetic order is undecided, since the lowest states are too close to rank with confidence. The spins lie 7.1 Å or more apart and hardly couple, so they would be paramagnetic at all but the lowest temperatures."]}, "run_times": {"this_property": ["r²SCAN+rVV10 single point, 6 runs (24 atoms, spin-polarised): from 42 s (32 k-points) to 2.7 min (30 k-points) on 16 vCPUs, summing to 11 min.", "r²SCAN+rVV10 single point, 4 runs (24 atoms, 32 k-points, spin-polarised): 23 s to 1.7 min each on 16 vCPUs, summing to 4.1 min.", "UppASD, classical Heisenberg Monte Carlo temperature scan with the model's ground state and spin waves (1 spin and 3 couplings per cell, supercells of some thousands of spins): 14 s on 16 vCPUs (Intel Xeon).", "Together these used 4.1 vCPU-hours."]}}